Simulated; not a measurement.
{"formula": "SrZn(SeO4)2", "space_group": "R-3", "property": "lattice thermal conductivity", "of": {"temperature_K": 300}, "method": {"name": "the phonons' Boltzmann equation with three-phonon, four-phonon and isotope scattering, and wave-like tunnelling between branches, on forces from r²SCAN", "program": "The DFT code, phono3py 4.13 and FourPhonon 1.3, with our own scripts for the force constants", "known_error": "In our test of r²SCAN near 300 K on 7 crystals with such strongly damped phonons, it was typically a factor of 1.4 from the measured value, and mostly too low."}, "notes": ["The crystal is taken as perfectly ordered, and any mixing of its elements on one kind of site, as in a solid solution, would usually lower the conductivity, and greatly if their masses differ widely.", "The conductivity is a mean over directions, for the perfect lattice as it is at 0 K, whether or not that survives to this temperature.", "The force constants were fitted to the forces in 118 randomly displaced supercells, with Born charges found by perturbation theory with r²SCAN.", "The strongest bonds set the cubic forces' share, which says little of a loosely held atom.", "The carriers' medians are weighted by the heat that each mode carries, and that of the free path needn't be the product of the other two. These medians follow whichever modes still carry the heat, so more scattering can raise them.", "Branches are counted from the lowest at each wavevector.", "The phonons' mesh has 729 wavevectors, and a listed mode's share of the heat is that of all its equivalent wavevectors together. The modes nearest Γ also stand for the longer waves that the mesh misses, so their shares, and those of the lowest frequencies, depend on the mesh. The four-phonon rates are sampled at random, so the lifetime and share of a mode that is scattered mostly that way can be far off.", "Tunnelling between branches is in the conductivity, and is left out of the shares of the heat and of the medians.", "An element's sites are numbered in the order in which the structure lists them.", "Wavevectors q are in the reciprocal axes of the conventional cell.", "The remaining notes are on the crystal's structure and ground state.", "The gap in r²SCAN is typically 20 to 30% too narrow, by our tests."], "caution": "Some of these results are doubtful; see the notes after them.", "values": {"conductivity_W_per_m_K": 1.2, "conductivity_by_axis_W_per_m_K": {"a": 1.2, "b": 1.2, "c": 1.1}, "isotopically_pure_conductivity_W_per_m_K": 1.2, "conductivity_in_100_nm_grains_W_per_m_K": 1.1, "conductivity_by_axis_within_one_100_nm_grain_W_per_m_K": {"a": 1.2, "b": 1.2, "c": 1.0}, "frequency_below_which_heat_is_carried_in_100_nm_grains_cm-1": {"50%": 60, "90%": 240}, "percent_of_heat_by_the_lowest_three_branches_in_100_nm_grains": 58, "lattice_thermal_diffusivity_mm2_per_s": 0.5, "isochoric_heat_capacity_MJ_per_m3_K": 2.42, "heat_carriers": {"median_free_path_nm": 4.2, "median_speed_km_per_s": 2.0, "median_lifetime_ps": 1.7, "percent_of_heat_capacity_that_carries_half_the_heat": 1.3}, "frequency_below_which_heat_is_carried_cm-1": {"50%": 53, "90%": 201}, "percent_of_heat_by_frequency_cm-1": {"0 to 50": 49, "50 to 100": 20, "100 to 150": 13, "150 to 200": 8, "200 to 250": 2, "250 to 300": 2, "300 to 350": 1, "350 to 400": 2, "over 400": 4}, "percent_of_heat_by_branch": {"1": 19, "2": 20, "3": 22, "4": 3, "5": 4, "6": 4, "7 to 36": 28}, "modes_that_carry_the_most_heat": [{"branch": 3, "at": "q = (1/9, 0, 0)", "equivalent_wavevectors": 6, "frequency_cm-1": 43, "speed_km_per_s": 4.7, "lifetime_ps": 3.8, "percent_of_heat": 4.7}, {"branch": 3, "at": "q = (0, 1/9, 1/3)", "equivalent_wavevectors": 6, "frequency_cm-1": 45, "speed_km_per_s": 4.4, "lifetime_ps": 5.0, "percent_of_heat": 4.4}, {"branch": 2, "at": "q = (1/9, 0, 0)", "equivalent_wavevectors": 6, "frequency_cm-1": 24, "speed_km_per_s": 2.8, "lifetime_ps": 7.2, "percent_of_heat": 3.3}, {"branch": 3, "at": "q = (0, 0, 1/3)", "equivalent_wavevectors": 2, "frequency_cm-1": 20, "speed_km_per_s": 3.9, "lifetime_ps": 20, "percent_of_heat": 3.1}, {"branch": 1, "at": "q = (1/9, 0, 0)", "equivalent_wavevectors": 6, "frequency_cm-1": 22, "speed_km_per_s": 2.6, "lifetime_ps": 7.8, "percent_of_heat": 3.0}, {"branch": 2, "at": "q = (1/9, 0, 1/3)", "equivalent_wavevectors": 6, "frequency_cm-1": 24, "speed_km_per_s": 2.4, "lifetime_ps": 9.2, "percent_of_heat": 2.4}, {"branch": 3, "at": "q = (1/9, 0, 1/3)", "equivalent_wavevectors": 6, "frequency_cm-1": 49, "speed_km_per_s": 4.6, "lifetime_ps": 2.4, "percent_of_heat": 2.3}, {"branch": 1, "at": "q = (1/9, 0, 1/3)", "equivalent_wavevectors": 6, "frequency_cm-1": 22, "speed_km_per_s": 2.0, "lifetime_ps": 10, "percent_of_heat": 1.9}], "heat_capacity_weighted_anharmonic_linewidth_percent_of_frequency": 6.2, "cubic_forces_at_classical_thermal_displacements_percent_of_harmonic": 15, "four_phonon_percent_of_heat_carrying_phonons_scattering": 19, "tunnelling_percent_of_conductivity": 33}, "structure": {"cell": {"a": 4.951, "c": 21.732}, "sites": [["Sr", "3a", 0, 0, 0], ["Zn", "3b", 0, 0, 0.5], ["Se", "6c", 0, 0, 0.2451], ["O", "6c", 0, 0, 0.321], ["O", "18f", 0.0002, 0.3202, 0.2242]], "relaxed_in": "r²SCAN", "starting_structure": "a calculated one from the Alexandria database"}, "ground_state": {"method": "r²SCAN", "program": "dft", "energy_above_hull_meV_per_atom": 51, "magnetic_order": "none"}, "notes_on_the_results": {"notes": ["The conductivity would be 17% higher without four-phonon scattering, and 1% higher in the relaxation-time approximation.", "Our own correction for the longest sound waves, which phono3py's mesh samples poorly, gives 8% of the conductivity.", "The grains' walls are taken to scatter every phonon. The conductivity in grains includes 0.40 W/(m K) of tunnelling, which was calculated again with the walls' scattering added to the modes' widths. The values by axis within one grain include tunnelling.", "Tunnelling isn't calculated again for the mean values without four-phonon scattering and with one isotope of each element, but is held at 0.40 W/(m K).", "By the fitted force constants, the lowest optical mode at Γ is 80 cm⁻¹, moving the atoms mostly perpendicular to c, with 67% of its kinetic energy on Sr and 19% on O (10% on O1); and the lowest mode of the waves that double the cell, at q = (0, 1/2, 1), is 47 cm⁻¹, with 47% of its kinetic energy on Sr, 20% on O (10% on O2), 20% on Se and 13% on Zn. A mode can be low because its atoms are heavy, so these shares needn't show which atom is held most loosely.", "At 300 K its phonons are strongly damped. Heat then also shifts their frequencies, which is left out, and can change the value by a third or more.", "A separate calculation of its harmonic spectrum, by frozen waves, found no imaginary mode at its own wavevectors."]}, "run_times": {"this_property": ["Drawing of randomly displaced supercells: 2 s on 4 vCPUs (AMD EPYC).", "r²SCAN single point, 82 runs: from 16 s (36 atoms, 6 k-points) to 58 s (48 atoms, 2×2×2 k-mesh) on 4 vCPUs (Intel Xeon), summing to 41 min.", "r²SCAN single point, 40 runs (60 atoms): from 6 s to 25 s (both of those: 6 k-points) on 16 vCPUs (Intel Xeon), summing to 8.5 min.", "r²SCAN DFPT permittivity and Born charges with their ground state (12 atoms, 81 k-points, further k-points of its own for the field's response): 11 s on 16 vCPUs (Intel Xeon).", "phono3py and FourPhonon, phonon Boltzmann transport with three-phonon scattering and randomly sampled four-phonon processes, after a fit of force constants to given forces (12 atoms, 729 three-phonon q-points): 3.5 min on 16 vCPUs (Intel Xeon).", "Together these used 6.0 vCPU-hours."]}}